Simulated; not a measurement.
{"material": "amorphous Si₅₆Al₃₅Zr₉ oxynitride with 34% N", "family": "silicate glasses and oxynitrides", "design": {"base": "Si", "second": "Zr", "second_percent": 9, "third": "Al", "third_percent": 35, "fourth": null, "fourth_percent": 0, "nitrogen": 34}, "nominal_atomic_percent": {"Al": 13.67, "N": 20.72, "O": 40.22, "Si": 21.88, "Zr": 3.52}, "method": "The learned potential PET-MAD-S 1.6 cooled 6 melts of about 99 atoms (starting temperature 3800 to 4100 K) at 84 to 90 K/ps, with its pressure corrected to DFT's, to 45% of their starting temperature, and then to 300 K in a few ps. r²SCAN+rVV10 then relaxed each glass's atoms and volume at 0 K. Springs kept the hot anions from pairing. So fast a quench leaves more disorder than a real glass has, and the composition may really crystallise or unmix. VASP then calculated the cells in r²SCAN+rVV10 at one k-point, without spin. A learned potential proposes how the ions follow a strain or a field, and directions in which it slides are pinned. That can leave one cell's modulus a fifth too high. The moduli are Voigt's averages, an upper bound. Neighbours are counted within 1.32 times the cation's usual distance to its three nearest anions, and their means are over the cations. The mean bond length averages each kind of bond's median. The formation energy is from the elements' crystals and molecules, with no correction. The electrons' responses are plain r²SCAN's. The spectrum is of independent electrons on a finer mesh, with the empty bands raised by HSE06's shift. Tauc's line is fitted where α is 30,000 to 200,000 per cm, and no gap is given where it ends well below the cells' lowest transitions. The index is at 633 nm, from ε∞ in a finite field, with that spectrum's dispersion.", "check_against_measurements": {"summary": "Against measurements on dense films and bulk glasses of oxides and oxynitrides, this method's mean error, and its root-mean-square error in a change, were: density 1% low and 5% (45 cases); Young's modulus 18% low and 21% (29 cases); index 1% high and 3% (34 cases); dielectric constant κ 3% low and 37% (76 cases); Tauc gap 13% low and 23% (31 cases, and 1 with no value). Over amorphous materials of all sorts, they were 1% high and 2% for 50 bond lengths, and 1% high and 13% for 53 coordination numbers. No formation energy or thermal conductivity was compared.", "properties": {"density": {"bar": "met", "least_change_taken_as_resolved": "12%"}, "Young's modulus": {"bar": "missed, with an error in a change of 21% (23% among films), against a bar of 11% and 64% for predicting no change", "least_change_taken_as_resolved": "26%"}, "refractive index": {"bar": "missed, with an error in a change of 4.1% among films, against a bar of 3.5% and 19% for predicting no change", "least_change_taken_as_resolved": "7%"}, "dielectric constant κ": {"bar": "missed, with an error in a change of 37% (45% among films), against a bar of 15% and 90% for predicting no change", "least_change_taken_as_resolved": "45%"}, "Tauc gap": {"bar": "missed, with an error in a change of 23%, against a bar of 9% and 39% for predicting no change", "least_change_taken_as_resolved": "26%"}, "mean bond length": {"bar": "missed, with an error in a change of 2.7% among films, against a bar of 2% and 22% for predicting no change", "least_change_taken_as_resolved": "4%"}, "mean coordination number": {"bar": "missed, with an error in a change of 13% (15% among films), against a bar of 10% and 69% for predicting no change", "least_change_taken_as_resolved": "17%"}}}, "density_g_per_cm3": {"mean": 3.117, "standard_error": 0.021, "cells": 6}, "youngs_modulus_gpa": {"mean": 148.124, "standard_error": 6.637, "cells": 6}, "refractive_index": {"mean": 1.8, "standard_error": 0.004, "cells": 4}, "static_dielectric_constant": {"mean": 8.22, "standard_error": 0.127, "cells": 4}, "tauc_gap_ev": {"mean": 4.298, "standard_error": 0.223, "cells": 4}, "mean_coordination": {"mean": 4.272, "standard_error": 0.028, "cells": 6}, "mean_bond_length_angstrom": {"mean": 1.787, "standard_error": 0.002, "cells": 6}, "formation_energy_ev_per_atom": {"mean": -2.394, "standard_error": 0.012, "cells": 6}, "neighbours": {"Al": {"N": {"number": 1.593, "median_distance_angstrom": 1.882}, "O": {"number": 2.679, "median_distance_angstrom": 1.795}}, "N": {"Al": {"number": 1.049, "median_distance_angstrom": 1.882}, "Si": {"number": 1.886, "median_distance_angstrom": 1.717}, "Zr": {"number": 0.35, "median_distance_angstrom": 2.192}}, "O": {"Al": {"number": 0.908, "median_distance_angstrom": 1.795}, "Si": {"number": 1.213, "median_distance_angstrom": 1.642}, "Zr": {"number": 0.335, "median_distance_angstrom": 2.128}}, "Si": {"N": {"number": 1.785, "median_distance_angstrom": 1.717}, "O": {"number": 2.231, "median_distance_angstrom": 1.642}}, "Zr": {"N": {"number": 2.048, "median_distance_angstrom": 2.192}, "O": {"number": 3.81, "median_distance_angstrom": 2.128}}}, "spectrum": {"note": "Near and below the gap it includes the defect states that so fast a quench leaves.", "photon_energy_ev": [3.3, 3.8, 4.3, 4.8, 5.3, 5.8, 6.3, 6.8, 7.3], "epsilon_2": [0.0, 0.001, 0.031, 0.075, 0.213, 0.522, 0.777, 0.928, 1.366]}, "notes_on_the_results": {"remarks": ["HSE06's highest filled and lowest empty levels at Γ, which may be a defect's, lie 3.71, 4.16, 3.56, 4.60 eV apart in the cells. It puts the six levels on each side of the gap 1.04 eV further apart, on average, than r²SCAN does.", "Tauc's line is fitted to the cells' mean r²SCAN spectrum of independent electrons, raised by that much, where α is 30,000 to 200,000 cm⁻¹. α first reaches 10,000 cm⁻¹ at 4.85 eV and 100,000 cm⁻¹ at 6.25 eV.", "The cells' own indices are 1.806, 1.795, 1.807, 1.791, and those cells' mean density is 3.093 g/cm³."]}, "run_times": ["melt and quench on the learned potential PET-MAD-S 1.6, 5 runs (97 to 100 atoms): 6,294 to 6,880 s each on 4 vCPUs (AMD EPYC).", "r²SCAN+rVV10 relaxation in VASP, 6 runs (97 to 100 atoms): 171 to 528 s each on 16 vCPUs (AMD EPYC).", "r²SCAN response to a field in VASP, 4 runs (97 to 100 atoms): 1,132 to 1,198 s each on 16 vCPUs (AMD EPYC).", "r²SCAN+rVV10 force constants in VASP, 4 runs (97 to 100 atoms): 351 to 575 s each on 16 vCPUs (AMD EPYC).", "r²SCAN+rVV10 elastic constants in VASP, 6 runs (97 to 100 atoms): 459 to 660 s each on 16 vCPUs (AMD EPYC).", "HSE06 levels in VASP, 4 runs (97 to 100 atoms): 99 to 126 s each on 16 vCPUs (AMD EPYC, Intel Xeon).", "r²SCAN optical spectrum in VASP, 4 runs (97 to 100 atoms): 429 to 984 s each on 16 vCPUs (AMD EPYC).", "melt and quench on the learned potential PET-MAD-S 1.6 (with VASP's single points, to correct its pressure) (100 atoms): 2,905 s on 4 vCPUs (Intel Xeon)."]}